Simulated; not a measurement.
{"formula": "MgZrAuZn", "space_group": "F-43m", "property": "relaxed structure and formation energy", "method": {"name": "r²SCAN", "program": "our DFT code", "known_error": "On alloys and other crystals with few anions or none in our tests, it missed measured formation enthalpies by 0.05 eV per atom and volumes by 1.5% on average. Its competing phases and elements may have used any of our builds. Put on one zero, their energies agreed within 0.13 meV per atom in nine of ten, but about one magnetic run in fifty ended in another state."}, "notes": ["A learned potential took the relaxation's first steps, and DFT finished it. No distortion of lower symmetry was looked for, except any that an order of spins or orbitals brings, so the crystal may be unstable against one.", "The values with spin–orbit coupling rest on a further run, with no atom moved. All the others leave it out. In our tests on six compounds, our DFT code and VASP differed by 0.01 eV per atom on average in the coupling's effect on the formation energy.", "The hull is built from a list of measured and predicted phases of these elements, in the same method. Most of those were relaxed by a learned potential and then loosely by DFT, which in a few left the potential's cell as it was.", "In our tests the cohesive energies of 22 transition metals missed by 0.4 eV per atom on average, and a compound carries its elements' errors in proportion.", "The states at the Fermi level are averaged over about 0.1 eV.", "The formation energy is relative to hcp Mg, ω-Zr (lower in r²SCAN than its usual form), fcc Au and hcp Zn.", "Our list of phases has no other structure of this formula, so none was compared."], "values": {"formation_energy_eV_per_atom": -0.463, "energy_above_hull_meV_per_atom": 29, "cohesive_energy_eV_per_atom": 3.54, "band_gap_eV": 0.0, "states_at_fermi_level_per_eV_per_atom": 0.39, "unenhanced_sommerfeld_coefficient_mJ_per_K2_per_mol_of_atoms": 0.92, "density_g_per_cm3": 8.67, "volume_Å3_per_atom": 18.1, "magnetic_order": "none", "formation_energy_with_spin_orbit_eV_per_atom": -0.483, "band_gap_with_spin_orbit_eV": 0.0, "states_at_fermi_level_with_spin_orbit_per_eV_per_atom": 0.37, "dimensions_of_bonding": 3, "is_polar": false, "nearest_neighbours_Å": {"Mg–Au": 2.86, "Mg–Zn": 2.86, "Zr–Au": 2.86}, "neighbours": {"Mg": "4 Au at 2.86 Å, 4 Zn at 2.86 Å and 6 Zr at 3.31 Å", "Zr": "4 Au at 2.86 Å, 4 Zn at 2.86 Å and 6 Mg at 3.31 Å", "Au": "4 Zr at 2.86 Å, 4 Mg at 2.86 Å and 6 Zn at 3.31 Å", "Zn": "4 Mg at 2.86 Å, 4 Zr at 2.86 Å and 6 Au at 3.31 Å"}, "lowest_mixture_of_other_formulas": [{"formula": "ZrZn2", "space_group": "Fd-3m", "share_of_atoms": 0.375, "formation_energy_eV_per_atom": -0.374, "structure_is_from": "the Materials Project"}, {"formula": "MgZrAu", "space_group": "P6_3/mmc", "share_of_atoms": 0.225, "formation_energy_eV_per_atom": -0.51, "structure_is_by_analogy": true}, {"formula": "Mg5Au3", "space_group": "I4/mcm", "share_of_atoms": 0.2, "formation_energy_eV_per_atom": -0.542, "structure_is_from": "Alexandria"}, {"formula": "MgZrAu2", "space_group": "Fm-3m", "share_of_atoms": 0.2, "formation_energy_eV_per_atom": -0.644, "structure_is_from": "the Materials Project"}], "energy_above_that_mixture_meV_per_atom": 29}, "structure": {"cell": {"a": 6.616}, "sites": [["Mg", "4a", 0, 0, 0], ["Zr", "4b", 0.5, 0.5, 0.5], ["Au", "4c", 0.25, 0.25, 0.25], ["Zn", "4d", 0.75, 0.75, 0.75]], "relaxed_in": "r²SCAN", "before_relaxation": {"source": "a calculated one from the Alexandria database", "space_group": "F-43m", "cell": {"a": 6.668}, "sites": [["Mg", "4a", 0, 0, 0], ["Zr", "4b", 0.5, 0.5, 0.5], ["Au", "4c", 0.25, 0.25, 0.25], ["Zn", "4d", 0.75, 0.75, 0.75]]}}, "notes_on_the_results": {"notes": ["No lower state came from starting with parallel or opposed spins."]}, "run_times": {"relaxation_and_ground_state": ["The learned potential PET-MAD, first guess at the structure, which DFT may not use (4 atoms): 11 s on 4 vCPUs (AMD EPYC).", "Our DFT code, r²SCAN single point, 8 runs: from 4 s (4 atoms, 8×8×8 k-mesh, light settings) to 18 s (8 atoms, 256 k-points, spin-polarised, light settings) on 4 vCPUs (AMD EPYC), summing to 69 s.", "Our DFT code, r²SCAN relaxation, 2 runs (4 atoms): 7 s (8×8×8 k-mesh, 2 steps) and 15 s (14×14×14 k-mesh, 4 steps) on 4 vCPUs (AMD EPYC).", "Our DFT code, r²SCAN single point with band energies (4 atoms, 9×9×9 k-mesh, bands at 108 k-points): 9 s on 4 vCPUs (AMD EPYC).", "Our DFT code, r²SCAN single point with density of states (4 atoms, 12×12×12 k-mesh): 9 s on 4 vCPUs (AMD EPYC).", "Our DFT code, r²SCAN+SOC single point with density of states (4 atoms, 12×12×12 k-mesh): 9 s on 16 vCPUs (AMD EPYC).", "Together these used 10 vCPU-minutes."]}}